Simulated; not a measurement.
{"material": "amorphous SiO₂/largely crystalline HfO₂ with an oxide layer of 50% Ba and 50% La", "family": "dipole layers between amorphous silica and largely crystalline hafnia", "design": {"dopant": "Ba", "codopant": "La", "share": 50}, "added_cations_1e14_per_cm2": {"Ba": 3.63, "La": 3.63}, "method": "Learned potentials made this structure. NEP89 quenched the two films, and PET-MAD relaxed them, and then, with every mass set to 25 u, melted the middle of the stack at 5000 K, held it at 3200 K for 4.5 ps, cooled it to 1400 K in 9 ps and then to 100 K, and relaxed it. r²SCAN at 500 eV (PAW, Γ point, dipole correction) then relaxed it for up to 12 steps, towards 0.12 eV/Å. Atoms tagged 0 stayed where the potentials put them, and those tagged 2 moved as one body. The undoped stacks' and crystalline oxides' values were calculated beforehand in the DFT code, with the same PAW files. A threshold shift is the vacuum step of a blank, which is the same stack with a layer of HfO₂, less this stack's.", "check_against_measurements": "This method missed its check: for six elements, differences between mean shifts were 0.32 V off, where 0.25 was allowed and predicting no change gives 0.44. That supports a large change's direction, and not its size. The other quantities are unchecked. No measured shift was compared for Ba.", "limits": "There is no silicon channel, gate metal or fixed charge, and the layer was put at the interface by hand. The potentials have no explicit long-range electrostatics. PET-MAD's energies favour large dipoles more than r²SCAN's do, so it probably exaggerates differences between layers. The slab's free faces can set its gap. The melt's height is fixed by an assumed volume for each oxide, which the added thickness mostly repeats.", "note": "This is one small glass. Its step scatters from glass to glass by 0.6 to 1.2 V, depending on the layer, so only the mean of many is a prediction. A state's shares are as the DFT code divides it among the atoms, and another division would give other shares.", "zero_of_the_shifts": "The blank only adds HfO₂ to HfO₂, which should shift nothing, yet its vacuum step lies 0.26 ± 0.05 V from that of the stack with no layer, for an unknown cause. So the zero of these shifts is unsure by about that much, and those from the blank were mostly more negative than the measured ones.", "threshold_shift_of_all_cells_V": {"mean": -1.017, "standard_error": 0.071, "cells": 128, "mean_from_the_stack_with_no_layer": -0.752}, "r2SCAN": {"vacuum_step_hafnia_less_silica_eV": -0.655, "slab_gap_eV": 4.168, "highest_filled_state_shares": {"O": 0.81, "Si": 0.0, "Hf": 0.01, "La": 0.18, "Ba": 0.0}, "lowest_empty_state_shares": {"O": 0.48, "Si": 0.05, "Hf": 0.06, "La": 0.35, "Ba": 0.06}, "threshold_shift_V": -0.929, "largest_force_left_eV_per_angstrom": 0.108, "dopants": {"Ba": {"effective_coordination_number": 5.6, "oxygen_bond_angstrom": 2.714, "share_of_its_oxygens_on_Si": 0.77, "share_of_its_oxygens_on_Hf": 0.23}, "La": {"effective_coordination_number": 4.92, "oxygen_bond_angstrom": 2.4, "share_of_its_oxygens_on_Si": 0.53, "share_of_its_oxygens_on_Hf": 0.59}}, "Si_O_Si_bridges": 41, "oxygens_on_one_Si": 14, "O_O_bonds": 0}, "structure_from_the_learned_potentials": {"cell_angstrom": [10.5, 10.5, 29.0], "elements": "O O Si O O O O Si O O O Si O O O Si O Si Si O O O O O O O Si O Si Si O O O Si O O Si O Si O Si O O O O Si O O Si O Si O O O O Si O O Si O O Si Si O O Si Si O Si Si O O O Hf O Hf O Hf Hf Hf Hf Hf O O O O O Hf O O O O O O O Hf O Hf O Hf O Hf O O Hf O Hf O Hf O O O Hf O O O O Hf O O O O O Hf O Hf Hf O O O Hf O Hf O O O O Hf O Hf O O O O O O La O Ba O Ba La O La O Ba O O O La O Ba", "tags": "011101100111100111110100110110010101000001100110000011000111101100001101111222121222221211121211222122211122121111222122121211211211111122222121111111111111111111", "positions_angstrom": [[8.967, 6.445, 8.043], [0.909, 7.748, 16.295], [1.464, 3.816, 11.774], [4.864, 6.848, 9.597], [9.405, 0.626, 7.929], [8.911, 3.4, 14.265], [9.311, 5.082, 10.198], [9.169, 3.607, 6.174], [5.308, 5.463, 5.215], [9.214, 0.439, 10.477], [7.755, 9.629, 12.124], [7.077, 8.216, 11.643], [3.157, 7.41, 11.713], [7.286, 8.563, 7.807], [1.901, 3.538, 7.456], [0.899, 8.569, 14.884], [1.079, 10.426, 9.739], [2.047, 4.354, 8.835], [10.093, 10.373, 9.231], [3.461, 9.21, 9.729], [4.008, 9.13, 7.296], [3.611, 4.74, 9.014], [6.119, 5.39, 7.648], [0.86, 5.498, 8.716], [5.489, 8.477, 11.441], [6.561, 0.742, 10.519], [3.455, 10.267, 8.291], [0.031, 3.194, 12.199], [4.205, 8.014, 10.548], [6.698, 5.622, 6.096], [3.082, 10.198, 5.134], [1.931, 9.773, 14.791], [2.336, 0.606, 7.467], [7.895, 0.574, 11.362], [7.866, 4.524, 5.749], [1.262, 7.544, 13.553], [9.377, 0.523, 6.302], [7.292, 7.122, 5.74], [1.704, 3.716, 5.853], [3.676, 7.601, 5.0], [1.979, 0.696, 5.872], [3.18, 5.896, 14.219], [7.622, 7.112, 12.665], [3.804, 6.419, 7.18], [4.608, 0.813, 8.814], [4.161, 2.466, 12.752], [5.835, 3.125, 9.691], [8.884, 2.026, 5.85], [8.414, 7.812, 8.717], [9.402, 3.874, 7.759], [4.685, 5.792, 8.371], [0.396, 0.261, 5.725], [1.675, 3.538, 10.194], [2.589, 3.064, 12.638], [2.661, 4.949, 5.29], [9.754, 5.168, 8.664], [0.123, 4.007, 5.492], [1.549, 5.423, 12.121], [9.224, 3.949, 15.818], [5.242, 3.608, 13.036], [7.715, 7.651, 10.195], [7.172, 8.71, 6.173], [9.533, 2.353, 13.194], [4.252, 1.688, 11.29], [8.358, 9.813, 5.804], [4.127, 9.036, 5.679], [3.829, 6.07, 5.597], [2.122, 2.226, 5.297], [2.468, 6.548, 12.967], [5.309, 1.68, 10.01], [5.762, 9.239, 5.507], [9.709, 8.742, 9.033], [9.098, 1.884, 18.23], [7.397, 3.197, 18.615], [9.862, 9.982, 18.033], [3.911, 9.385, 22.465], [0.41, 5.504, 23.945], [2.158, 1.549, 23.568], [3.91, 8.349, 18.855], [7.407, 4.141, 22.475], [5.673, 5.797, 19.866], [2.16, 6.801, 23.573], [9.15, 5.552, 21.993], [7.412, 7.949, 24.0], [9.147, 0.301, 21.982], [0.409, 7.947, 23.996], [3.874, 9.665, 20.389], [0.409, 4.138, 22.47], [7.522, 9.646, 20.064], [0.44, 6.935, 19.965], [5.612, 2.002, 18.16], [5.662, 8.271, 22.184], [5.681, 4.486, 18.316], [2.158, 5.55, 21.99], [9.111, 7.407, 18.268], [0.531, 8.331, 18.442], [7.407, 2.696, 23.998], [7.409, 9.387, 22.465], [9.156, 3.025, 22.181], [9.131, 5.913, 19.865], [9.158, 8.271, 22.181], [0.408, 9.386, 22.467], [7.404, 0.254, 23.939], [0.437, 4.396, 20.358], [7.232, 8.414, 18.447], [0.435, 9.6, 20.278], [9.155, 1.551, 23.567], [5.657, 3.025, 22.184], [2.139, 0.543, 19.844], [5.66, 5.553, 21.992], [0.086, 3.264, 16.458], [8.187, 1.866, 12.335], [3.89, 3.218, 18.531], [3.864, 4.4, 20.242], [3.911, 0.251, 23.938], [2.161, 3.022, 22.179], [0.409, 2.694, 23.991], [9.223, 0.497, 19.79], [5.656, 0.302, 21.98], [3.91, 7.946, 23.996], [7.353, 4.407, 20.322], [2.159, 8.272, 22.181], [7.368, 6.933, 20.027], [5.661, 6.8, 23.578], [9.667, 5.492, 15.625], [0.336, 3.122, 18.652], [5.657, 1.547, 23.568], [2.296, 9.641, 18.317], [5.434, 9.741, 18.338], [0.401, 0.254, 23.938], [5.634, 0.632, 19.802], [3.895, 1.673, 20.014], [2.149, 5.774, 19.917], [3.625, 3.674, 16.521], [1.962, 4.484, 18.348], [7.397, 1.674, 20.027], [7.406, 5.504, 23.955], [9.158, 6.802, 23.577], [3.906, 2.694, 23.998], [3.909, 4.138, 22.472], [2.156, 0.299, 21.985], [3.921, 6.926, 20.274], [3.909, 5.504, 23.947], [7.636, 9.182, 16.584], [2.357, 7.06, 18.253], [0.382, 1.672, 20.107], [9.174, 0.381, 16.06], [6.326, 6.194, 15.379], [3.471, 0.683, 16.183], [5.563, 7.234, 18.295], [1.917, 0.263, 12.257], [8.159, 7.287, 15.167], [2.119, 1.941, 18.261], [1.758, 5.367, 16.193], [4.028, 1.343, 13.873], [10.17, 7.202, 11.37], [9.168, 4.468, 18.498], [7.784, 3.491, 16.485], [9.856, 9.011, 14.655], [5.572, 4.252, 15.391], [10.247, 1.134, 13.897], [7.041, 4.479, 11.288]]}, "structure_after_r2SCAN": {"cell_angstrom": [10.5, 10.5, 29.0], "elements": "O O Si O O O O Si O O O Si O O O Si O Si Si O O O O O O O Si O Si Si O O O Si O O Si O Si O Si O O O O Si O O Si O Si O O O O Si O O Si O O Si Si O O Si Si O Si Si O O O Hf O Hf O Hf Hf Hf Hf Hf O O O O O Hf O O O O O O O Hf O Hf O Hf O Hf O O Hf O Hf O Hf O O O Hf O O O O Hf O O O O O Hf O Hf Hf O O O Hf O Hf O O O O Hf O Hf O O O O O O La O Ba O Ba La O La O Ba O O O La O Ba", "tags": "011101100111100111110100110110010101000001100110000011000111101100001101111222121222221211121211222122211122121111222122121211211211111122222121111111111111111111", "positions_angstrom": [[8.967, 6.445, 8.043], [0.695, 7.674, 16.016], [1.51, 3.719, 11.666], [4.923, 6.867, 9.557], [9.405, 0.626, 7.929], [8.902, 3.522, 13.942], [9.316, 5.092, 10.198], [9.169, 3.607, 6.174], [5.308, 5.463, 5.215], [9.275, 0.303, 10.492], [7.682, 9.664, 12.122], [7.077, 8.225, 11.639], [3.184, 7.333, 11.61], [7.286, 8.563, 7.807], [1.901, 3.538, 7.456], [0.865, 8.48, 14.615], [1.119, 10.395, 9.653], [2.05, 4.358, 8.818], [10.12, 10.331, 9.187], [3.473, 9.2, 9.713], [4.008, 9.13, 7.296], [3.599, 4.778, 9.037], [6.119, 5.39, 7.648], [0.86, 5.498, 8.716], [5.487, 8.456, 11.441], [6.626, 0.706, 10.333], [3.455, 10.267, 8.291], [0.082, 3.063, 12.008], [4.233, 8.008, 10.508], [6.698, 5.622, 6.096], [3.082, 10.198, 5.134], [1.943, 9.637, 14.551], [2.336, 0.606, 7.467], [7.895, 0.539, 11.264], [7.866, 4.524, 5.749], [1.306, 7.334, 13.446], [9.377, 0.523, 6.302], [7.292, 7.122, 5.74], [1.704, 3.716, 5.853], [3.676, 7.601, 5.0], [1.979, 0.696, 5.872], [3.306, 5.771, 14.054], [7.648, 7.092, 12.608], [3.804, 6.419, 7.18], [4.608, 0.813, 8.814], [4.196, 2.397, 12.659], [5.878, 3.139, 9.63], [8.884, 2.026, 5.85], [8.414, 7.812, 8.717], [9.402, 3.874, 7.759], [4.685, 5.792, 8.371], [0.396, 0.261, 5.725], [1.722, 3.43, 10.097], [2.611, 2.974, 12.567], [2.661, 4.949, 5.29], [9.754, 5.168, 8.664], [0.123, 4.007, 5.492], [1.604, 5.32, 11.987], [9.164, 3.802, 15.576], [5.254, 3.563, 12.92], [7.731, 7.703, 10.189], [7.172, 8.71, 6.173], [9.493, 2.355, 12.992], [4.305, 1.659, 11.2], [8.358, 9.813, 5.804], [4.127, 9.036, 5.679], [3.829, 6.07, 5.597], [2.122, 2.226, 5.297], [2.544, 6.421, 12.831], [5.364, 1.689, 9.94], [5.762, 9.239, 5.507], [9.742, 8.715, 8.958], [8.956, 1.671, 17.907], [7.271, 2.963, 18.273], [9.776, 9.806, 17.7], [3.782, 9.151, 22.086], [0.28, 5.27, 23.565], [2.029, 1.314, 23.189], [3.763, 8.111, 18.497], [7.277, 3.907, 22.096], [5.534, 5.576, 19.497], [2.03, 6.567, 23.194], [9.02, 5.317, 21.614], [7.282, 7.715, 23.62], [9.018, 0.066, 21.602], [0.28, 7.713, 23.616], [3.754, 9.44, 20.016], [0.279, 3.904, 22.091], [7.372, 9.424, 19.688], [0.303, 6.707, 19.578], [5.495, 1.773, 17.804], [5.532, 8.037, 21.805], [5.566, 4.264, 17.939], [2.029, 5.316, 21.61], [8.952, 7.208, 17.888], [0.385, 8.141, 18.093], [7.277, 2.462, 23.618], [7.279, 9.153, 22.086], [9.026, 2.791, 21.802], [8.991, 5.693, 19.485], [9.029, 8.037, 21.802], [0.278, 9.152, 22.087], [7.274, 0.02, 23.56], [0.302, 4.173, 19.988], [7.063, 8.193, 18.086], [0.305, 9.373, 19.926], [9.025, 1.316, 23.188], [5.528, 2.79, 21.804], [2.012, 0.315, 19.48], [5.531, 5.319, 21.612], [-0.038, 2.97, 16.14], [8.147, 1.895, 12.142], [3.751, 2.995, 18.183], [3.744, 4.182, 19.868], [3.781, 0.017, 23.559], [2.031, 2.787, 21.799], [0.28, 2.46, 23.611], [9.094, 0.272, 19.444], [5.527, 0.067, 21.6], [3.78, 7.712, 23.616], [7.229, 4.19, 19.945], [2.03, 8.037, 21.802], [7.223, 6.713, 19.654], [5.531, 6.566, 23.198], [9.722, 5.322, 15.534], [0.222, 2.885, 18.306], [5.527, 1.313, 23.189], [2.165, 9.408, 17.97], [5.281, 9.517, 17.956], [0.271, 0.019, 23.558], [5.508, 0.399, 19.441], [3.772, 1.442, 19.644], [2.006, 5.555, 19.555], [3.511, 3.508, 16.207], [1.83, 4.248, 18.01], [7.261, 1.452, 19.684], [7.276, 5.27, 23.576], [9.028, 6.567, 23.198], [3.776, 2.459, 23.618], [3.78, 3.904, 22.092], [2.027, 0.064, 21.606], [3.77, 6.705, 19.921], [3.779, 5.269, 23.568], [7.565, 9.07, 16.295], [2.237, 6.81, 17.859], [0.256, 1.442, 19.753], [9.064, 0.312, 15.765], [6.457, 6.157, 15.311], [3.615, 0.402, 15.96], [5.399, 6.999, 17.941], [1.851, 0.281, 12.15], [8.322, 7.178, 15.042], [2.0, 1.711, 17.907], [1.695, 5.205, 15.901], [4.103, 1.242, 13.739], [10.191, 7.218, 11.359], [9.045, 4.249, 18.121], [7.703, 3.255, 16.13], [9.872, 8.927, 14.178], [5.488, 4.283, 15.225], [10.134, 1.126, 13.746], [7.037, 4.525, 11.268]]}, "run_times": ["melt and quench of 2 cells with the learned potential PET-MAD, 64 runs (162 atoms): 1,986 to 5,332 s each on 4 vCPUs (AMD EPYC, Intel Xeon).", "r²SCAN relaxation, 128 runs (162 atoms): 138 to 1,000 s each on 16 vCPUs (AMD EPYC, Intel Xeon).", "HSE06 single point, 4 runs (162 atoms): 457 to 751 s each on 16 vCPUs (AMD EPYC)."]}